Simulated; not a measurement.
{"series": "on bare cubic TaN(100), distorted: first MCl₄ dissociates at its bond to Cl; and in this step the fragment gives Cl to the face", "what_changes": "the central atom M", "about": "These values are gathered from the members' own records, and the series may have further members that aren't given here. A pair of members is compared in the methods that have both. The methods disagree on it if two put it in opposite orders, each by more than any stated margin, and it's otherwise too close to tell if one is within that margin. Signs are counted likewise. A percentage is null where the mean size is within the margin. Agreement between methods doesn't show that they're right.", "quantities": [{"quantity": "the barrier from the lowest earlier minimum on the surface to the saddle, in eV", "methods_and_checks": ["Plane-wave PAW DFT on slabs in the DFT code, with no zero-point terms. A learned potential proposed the structures, r²SCAN+rVV10 converged them, and any other method is a single point on those. This sort of step hasn't been checked against measurements. Where 17 of our saddles' energies from the gas were set against experiments, mostly for small molecules on silicon and metals, r²SCAN+rVV10 was off by 0.38 eV on average (70% of their mean size), and too low in 16. On the same structures the error was 0.30 eV (55%) in rev-vdW-DF2, 0.28 eV (51%) in RPBE. RPBE has no dispersion term, so can put a state that dispersion binds, as it does a large adsorbed molecule, far too high. The methods' agreement is therefore also counted without it."], "members": [{"member": "Hf", "note": "Its own record lists a doubt. The program warned of one of its states in rev-vdW-DF2 and RPBE.", "r²SCAN+rVV10": 0.61, "rev-vdW-DF2": 0.51, "RPBE": 0.56}, {"member": "Ti", "note": "Its own record lists a doubt. The program warned of one of its states in rev-vdW-DF2 and RPBE.", "r²SCAN+rVV10": 0.5, "rev-vdW-DF2": 0.47, "RPBE": 0.48}], "agreement": {"margin": 0.03, "all methods but RPBE": {"on_each_member's_sign": {"agree": 2, "disagree": 0}, "on_each_pair's_order": {"agree": 1, "disagree": 0}}, "all methods": {"on_each_member's_sign": {"agree": 2, "disagree": 0}, "on_each_pair's_order": {"agree": 1, "disagree": 0}}, "rev-vdW-DF2 against r²SCAN+rVV10": {"on_each_member's_sign": {"agree": 2, "disagree": 0}, "on_each_pair's_order": {"agree": 1, "disagree": 0}, "mean_difference": -0.065, "mean_absolute_difference_as_percent_of_the_mean_size": 11.7, "mean_absolute_difference_in_changes_between_members_as_percent_of_their_mean_size": 63.6}, "RPBE against r²SCAN+rVV10": {"on_each_member's_sign": {"agree": 2, "disagree": 0}, "on_each_pair's_order": {"agree": 1, "disagree": 0}, "mean_difference": -0.035, "mean_absolute_difference_as_percent_of_the_mean_size": 6.3, "mean_absolute_difference_in_changes_between_members_as_percent_of_their_mean_size": 27.3}}}, {"quantity": "the largest rise on the whole way from the reactants to the products, any desorption included, in eV", "methods_and_checks": ["Plane-wave PAW DFT on slabs in the DFT code, with no zero-point terms. A learned potential proposed the structures, r²SCAN+rVV10 converged them, and any other method is a single point on those. This sort of step hasn't been checked against measurements. Where 17 of our saddles' energies from the gas were set against experiments, mostly for small molecules on silicon and metals, r²SCAN+rVV10 was off by 0.38 eV on average (70% of their mean size), and too low in 16. On the same structures the error was 0.30 eV (55%) in rev-vdW-DF2, 0.28 eV (51%) in RPBE. RPBE has no dispersion term, so can put a state that dispersion binds, as it does a large adsorbed molecule, far too high. The methods' agreement is therefore also counted without it."], "members": [{"member": "Hf", "note": "Its own record lists a doubt. The program warned of one of its states in rev-vdW-DF2 and RPBE.", "r²SCAN+rVV10": 0.61, "rev-vdW-DF2": 0.51, "RPBE": 0.56}, {"member": "Ti", "note": "Its own record lists a doubt. The program warned of one of its states in rev-vdW-DF2 and RPBE.", "r²SCAN+rVV10": 0.5, "rev-vdW-DF2": 0.47, "RPBE": 0.48}], "agreement": {"margin": 0.03, "all methods but RPBE": {"on_each_member's_sign": {"agree": 2, "disagree": 0}, "on_each_pair's_order": {"agree": 1, "disagree": 0}}, "all methods": {"on_each_member's_sign": {"agree": 2, "disagree": 0}, "on_each_pair's_order": {"agree": 1, "disagree": 0}}, "rev-vdW-DF2 against r²SCAN+rVV10": {"on_each_member's_sign": {"agree": 2, "disagree": 0}, "on_each_pair's_order": {"agree": 1, "disagree": 0}, "mean_difference": -0.065, "mean_absolute_difference_as_percent_of_the_mean_size": 11.7, "mean_absolute_difference_in_changes_between_members_as_percent_of_their_mean_size": 63.6}, "RPBE against r²SCAN+rVV10": {"on_each_member's_sign": {"agree": 2, "disagree": 0}, "on_each_pair's_order": {"agree": 1, "disagree": 0}, "mean_difference": -0.035, "mean_absolute_difference_as_percent_of_the_mean_size": 6.3, "mean_absolute_difference_in_changes_between_members_as_percent_of_their_mean_size": 27.3}}}, {"quantity": "the reaction energy, in eV", "methods_and_checks": ["Plane-wave PAW DFT on slabs in the DFT code, with no zero-point terms. A learned potential proposed the structures, r²SCAN+rVV10 converged them, and any other method is a single point on those. This sort of step hasn't been checked against measurements. Where 17 of our saddles' energies from the gas were set against experiments, mostly for small molecules on silicon and metals, r²SCAN+rVV10 was off by 0.38 eV on average (70% of their mean size), and too low in 16. On the same structures the error was 0.30 eV (55%) in rev-vdW-DF2, 0.28 eV (51%) in RPBE. RPBE has no dispersion term, so can put a state that dispersion binds, as it does a large adsorbed molecule, far too high. The methods' agreement is therefore also counted without it."], "members": [{"member": "Hf", "note": "Its own record lists a doubt. The program warned of one of its states in rev-vdW-DF2 and RPBE.", "r²SCAN+rVV10": 0.23, "rev-vdW-DF2": 0.19, "RPBE": 0.22}, {"member": "Ti", "note": "Its own record lists a doubt. The program warned of one of its states in rev-vdW-DF2 and RPBE.", "r²SCAN+rVV10": 0.29, "rev-vdW-DF2": 0.28, "RPBE": 0.28}], "agreement": {"margin": 0.03, "all methods but RPBE": {"on_each_member's_sign": {"agree": 2, "disagree": 0}, "on_each_pair's_order": {"agree": 1, "disagree": 0}}, "all methods": {"on_each_member's_sign": {"agree": 2, "disagree": 0}, "on_each_pair's_order": {"agree": 1, "disagree": 0}}, "rev-vdW-DF2 against r²SCAN+rVV10": {"on_each_member's_sign": {"agree": 2, "disagree": 0}, "on_each_pair's_order": {"agree": 1, "disagree": 0}, "mean_difference": -0.025, "mean_absolute_difference_as_percent_of_the_mean_size": 9.6, "mean_absolute_difference_in_changes_between_members_as_percent_of_their_mean_size": 50.0}, "RPBE against r²SCAN+rVV10": {"on_each_member's_sign": {"agree": 2, "disagree": 0}, "on_each_pair's_order": {"agree": 1, "disagree": 0}, "mean_difference": -0.01, "mean_absolute_difference_as_percent_of_the_mean_size": 3.8, "mean_absolute_difference_in_changes_between_members_as_percent_of_their_mean_size": 0.0}}}]}